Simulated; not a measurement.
{"formula": "Sc2Mo3O12", "space_group": "Pbcn", "property": "shifts of the vibrations at Γ with pressure", "method": {"name": "harmonic modes at Γ, from force constants by perturbation theory in r²SCAN, in cells with 2% less and more volume, with the shape and atoms relaxed", "program": "The DFT code, with our own scripts for the modes and their slopes", "known_error": "In our tests on 14 insulators without moments, half of 62 measured slopes, all under 10 cm⁻¹ per GPa, were met within 0.4, and nine in ten within 1.1."}, "notes": ["A Grüneisen parameter is −d ln ν/d ln V, and a slope is that times the frequency over the bulk modulus, both at zero pressure and 0 K.", "Under 50 cm⁻¹ neither a Grüneisen parameter nor a slope counts as a value, since a small error in the forces can change them much.", "In our tests, two codes' Grüneisen parameters differed by up to 0.15 for lines above 170 cm⁻¹, and mostly by up to 0.4 for those from 90 to 150, and none under 90 was compared. For a line near 90 cm⁻¹ that pressure softens fast, they were −5.9 and −4.4.", "Polar modes are taken at their transverse frequencies.", "The remaining notes are on the crystal's structure and ground state.", "In a wide-gap oxide of Ti, V, Nb, Ta, Mo or W, the gap in r²SCAN is typically 0 to 15% below the measured edge of absorption, by our tests."], "caution": "Some of these results are doubtful; see the notes after them.", "structure": {"cell": {"a": 13.296, "b": 9.591, "c": 9.686}, "sites": [["Sc", "8d", 0.119, 0.2492, 0.0349], ["Mo", "4c", 0, 0.9753, 0.25], ["Mo", "8d", 0.1447, 0.3968, 0.3804], ["O", "8d", 0.0275, 0.3231, 0.4225], ["O", "8d", 0.0592, 0.13, 0.8749], ["O", "8d", 0.0909, 0.0824, 0.1706], ["O", "8d", 0.1402, 0.4216, 0.9074], ["O", "8d", 0.1709, 0.3638, 0.2049], ["O", "8d", 0.2386, 0.3226, 0.4859]], "relaxed_in": "r²SCAN", "starting_structure": "a calculated one from the Materials Project"}, "values": {"highest_mode_slope_cm-1_per_GPa": 4.9, "highest_mode_gruneisen_parameter": 0.15, "least_gruneisen_parameter_of_modes_from_50_cm-1": null, "modes": [{"frequency_cm-1": 27, "symmetry": "B1g", "allowed_in": "Raman", "gruneisen_parameter": null, "slope_cm-1_per_GPa": null, "kinetic_energy_and_motion": "O 87%; turns MoO₄ groups"}, {"frequency_cm-1": 42, "symmetry": "B3g", "allowed_in": "Raman", "gruneisen_parameter": null, "slope_cm-1_per_GPa": null, "kinetic_energy_and_motion": "O 65%, Mo 29%"}, {"frequency_cm-1": 49, "symmetry": "Ag", "allowed_in": "Raman", "gruneisen_parameter": null, "slope_cm-1_per_GPa": null, "kinetic_energy_and_motion": "O 61%, Mo 35%; shifts MoO₄ groups"}, {"frequency_cm-1": 51, "symmetry": "Au", "allowed_in": "neither Raman nor infrared", "gruneisen_parameter": -2.3, "slope_cm-1_per_GPa": -3.8, "kinetic_energy_and_motion": "O 44%, Mo 38%, Sc 17%; shifts MoO₄ groups"}, {"frequency_cm-1": 54, "symmetry": "B3u", "allowed_in": "infrared", "gruneisen_parameter": -0.9, "slope_cm-1_per_GPa": -1.5, "kinetic_energy_and_motion": "Mo 46%, O 34%, Sc 20%; shifts MoO₄ groups"}, {"frequency_cm-1": 56, "symmetry": "B3g", "allowed_in": "Raman", "gruneisen_parameter": null, "slope_cm-1_per_GPa": null, "kinetic_energy_and_motion": "O 65%, Mo 25%"}, {"frequency_cm-1": 57, "symmetry": "B1g", "allowed_in": "Raman", "gruneisen_parameter": -1.0, "slope_cm-1_per_GPa": -1.9, "kinetic_energy_and_motion": "O 58%, Mo 35%"}, {"frequency_cm-1": 61, "symmetry": "Au", "allowed_in": "neither Raman nor infrared", "gruneisen_parameter": -1.6, "slope_cm-1_per_GPa": -3.2, "kinetic_energy_and_motion": "Mo 44%, O 39%, Sc 17%; shifts MoO₄ groups"}, {"frequency_cm-1": 62, "symmetry": "B2g", "allowed_in": "Raman", "gruneisen_parameter": null, "slope_cm-1_per_GPa": null, "kinetic_energy_and_motion": "O 52%, Mo 44%; shifts MoO₄ groups"}, {"frequency_cm-1": 62, "symmetry": "B1u", "allowed_in": "infrared", "gruneisen_parameter": -1.4, "slope_cm-1_per_GPa": -2.9, "kinetic_energy_and_motion": "Mo 51%, O 40%; shifts MoO₄ groups"}, {"frequency_cm-1": 65, "symmetry": "B1u", "allowed_in": "infrared", "gruneisen_parameter": -2.0, "slope_cm-1_per_GPa": -4.2, "kinetic_energy_and_motion": "O 48%, Mo 45%; shifts MoO₄ groups"}, {"frequency_cm-1": 66, "symmetry": "B1g", "allowed_in": "Raman", "gruneisen_parameter": null, "slope_cm-1_per_GPa": null, "kinetic_energy_and_motion": "O 88%; turns MoO₄ groups"}, {"frequency_cm-1": 71, "symmetry": "B2g", "allowed_in": "Raman", "gruneisen_parameter": null, "slope_cm-1_per_GPa": null, "kinetic_energy_and_motion": "O 92%; turns MoO₄ groups"}, {"frequency_cm-1": 71, "symmetry": "B3g", "allowed_in": "Raman", "gruneisen_parameter": null, "slope_cm-1_per_GPa": null, "kinetic_energy_and_motion": "O 80%, Mo 16%; turns MoO₄ groups"}, {"frequency_cm-1": 76, "symmetry": "B3u", "allowed_in": "infrared", "gruneisen_parameter": -1.1, "slope_cm-1_per_GPa": -2.8, "kinetic_energy_and_motion": "O 54%, Mo 46%; shifts MoO₄ groups"}, {"frequency_cm-1": 77, "symmetry": "B3g", "allowed_in": "Raman", "gruneisen_parameter": -1.2, "slope_cm-1_per_GPa": -3.0, "kinetic_energy_and_motion": "O 46%, Mo 42%; shifts MoO₄ groups"}, {"frequency_cm-1": 81, "symmetry": "B2u", "allowed_in": "infrared", "gruneisen_parameter": null, "slope_cm-1_per_GPa": null, "kinetic_energy_and_motion": "O 75%, Mo 21%; turns MoO₄ groups"}, {"frequency_cm-1": 84, "symmetry": "Ag", "allowed_in": "Raman", "gruneisen_parameter": null, "slope_cm-1_per_GPa": null, "kinetic_energy_and_motion": "O 59%, Mo 37%; shifts MoO₄ groups"}, {"frequency_cm-1": 84, "symmetry": "B3u", "allowed_in": "infrared", "gruneisen_parameter": 0.9, "slope_cm-1_per_GPa": 2.4, "kinetic_energy_and_motion": "O 67%, Mo 32%"}, {"frequency_cm-1": 86, "symmetry": "B1g", "allowed_in": "Raman", "gruneisen_parameter": 0.4, "slope_cm-1_per_GPa": 1.0, "kinetic_energy_and_motion": "Mo 52%, O 42%; shifts MoO₄ groups"}, {"frequency_cm-1": 88, "symmetry": "B2g", "allowed_in": "Raman", "gruneisen_parameter": null, "slope_cm-1_per_GPa": null, "kinetic_energy_and_motion": "O 82%; turns MoO₄ groups"}, {"frequency_cm-1": 88, "symmetry": "B1u", "allowed_in": "infrared", "gruneisen_parameter": 2.4, "slope_cm-1_per_GPa": 7.1, "kinetic_energy_and_motion": "O 65%, Mo 33%; shifts MoO₄ groups"}, {"frequency_cm-1": 93, "symmetry": "B3g", "allowed_in": "Raman", "gruneisen_parameter": 0.5, "slope_cm-1_per_GPa": 1.6, "kinetic_energy_and_motion": "Mo 49%, O 46%; shifts MoO₄ groups"}, {"frequency_cm-1": 94, "symmetry": "B2u", "allowed_in": "infrared", "gruneisen_parameter": null, "slope_cm-1_per_GPa": null, "kinetic_energy_and_motion": "O 65%, Mo 35%"}, {"frequency_cm-1": 94, "symmetry": "Ag", "allowed_in": "Raman", "gruneisen_parameter": null, "slope_cm-1_per_GPa": null, "kinetic_energy_and_motion": "O 57%, Mo 22%, Sc 20%"}, {"frequency_cm-1": 96, "symmetry": "B3u", "allowed_in": "infrared", "gruneisen_parameter": -2.9, "slope_cm-1_per_GPa": -9.1, "kinetic_energy_and_motion": "O 91%; turns MoO₄ groups"}, {"frequency_cm-1": 98, "symmetry": "Au", "allowed_in": "neither Raman nor infrared", "gruneisen_parameter": null, "slope_cm-1_per_GPa": null, "kinetic_energy_and_motion": "O 70%, Mo 24%; turns MoO₄ groups"}, {"frequency_cm-1": 102, "symmetry": "Ag", "allowed_in": "Raman", "gruneisen_parameter": null, "slope_cm-1_per_GPa": null, "kinetic_energy_and_motion": "O 48%, Mo 30%, Sc 22%"}, {"frequency_cm-1": 104, "symmetry": "B1g", "allowed_in": "Raman", "gruneisen_parameter": -0.8, "slope_cm-1_per_GPa": -2.9, "kinetic_energy_and_motion": "O 61%, Mo 32%"}, {"frequency_cm-1": 105, "symmetry": "B2g", "allowed_in": "Raman", "gruneisen_parameter": null, "slope_cm-1_per_GPa": null, "kinetic_energy_and_motion": "Mo 47%, O 44%; shifts MoO₄ groups"}, {"frequency_cm-1": 105, "symmetry": "Au", "allowed_in": "neither Raman nor infrared", "gruneisen_parameter": -0.6, "slope_cm-1_per_GPa": -2.0, "kinetic_energy_and_motion": "O 52%, Mo 46%; shifts MoO₄ groups"}, {"frequency_cm-1": 108, "symmetry": "B3g", "allowed_in": "Raman", "gruneisen_parameter": -0.4, "slope_cm-1_per_GPa": -1.4, "kinetic_energy_and_motion": "Mo 45%, O 45%; shifts MoO₄ groups"}, {"frequency_cm-1": 110, "symmetry": "B3u", "allowed_in": "infrared", "gruneisen_parameter": -0.9, "slope_cm-1_per_GPa": -3.2, "kinetic_energy_and_motion": "Mo 51%, O 42%; shifts MoO₄ groups"}, {"frequency_cm-1": 110, "symmetry": "B2g", "allowed_in": "Raman", "gruneisen_parameter": 0.1, "slope_cm-1_per_GPa": 0.6, "kinetic_energy_and_motion": "Mo 47%, O 42%; shifts MoO₄ groups"}, {"frequency_cm-1": 112, "symmetry": "Ag", "allowed_in": "Raman", "gruneisen_parameter": 1.4, "slope_cm-1_per_GPa": 5.2, "kinetic_energy_and_motion": "Mo 49%, O 46%; shifts MoO₄ groups"}, {"frequency_cm-1": 115, "symmetry": "B1g", "allowed_in": "Raman", "gruneisen_parameter": -0.1, "slope_cm-1_per_GPa": -0.5, "kinetic_energy_and_motion": "O 41%, Mo 37%, Sc 22%"}, {"frequency_cm-1": 116, "symmetry": "B2u", "allowed_in": "infrared", "gruneisen_parameter": 0.1, "slope_cm-1_per_GPa": 0.5, "kinetic_energy_and_motion": "Mo 47%, O 44%; shifts MoO₄ groups"}, {"frequency_cm-1": 118, "symmetry": "Au", "allowed_in": "neither Raman nor infrared", "gruneisen_parameter": null, "slope_cm-1_per_GPa": null, "kinetic_energy_and_motion": "O 67%, Mo 24%; turns MoO₄ groups"}, {"frequency_cm-1": 124, "symmetry": "Ag", "allowed_in": "Raman", "gruneisen_parameter": null, "slope_cm-1_per_GPa": null, "kinetic_energy_and_motion": "O 73%, Mo 22%; turns MoO₄ groups"}, {"frequency_cm-1": 128, "symmetry": "B1u", "allowed_in": "infrared", "gruneisen_parameter": -0.9, "slope_cm-1_per_GPa": -3.8, "kinetic_energy_and_motion": "O 66%, Mo 31%; shifts MoO₄ groups"}, {"frequency_cm-1": 131, "symmetry": "B1g", "allowed_in": "Raman", "gruneisen_parameter": -0.7, "slope_cm-1_per_GPa": -3.1, "kinetic_energy_and_motion": "O 71%, Mo 25%"}, {"frequency_cm-1": 136, "symmetry": "B2u", "allowed_in": "infrared", "gruneisen_parameter": null, "slope_cm-1_per_GPa": null, "kinetic_energy_and_motion": "O 86%; turns MoO₄ groups"}, {"frequency_cm-1": 136, "symmetry": "B2g", "allowed_in": "Raman", "gruneisen_parameter": null, "slope_cm-1_per_GPa": null, "kinetic_energy_and_motion": "O 90%; turns MoO₄ groups"}, {"frequency_cm-1": 138, "symmetry": "Au", "allowed_in": "neither Raman nor infrared", "gruneisen_parameter": null, "slope_cm-1_per_GPa": null, "kinetic_energy_and_motion": "O 80%, Mo 17%; turns MoO₄ groups"}, {"frequency_cm-1": 142, "symmetry": "B3g", "allowed_in": "Raman", "gruneisen_parameter": -0.2, "slope_cm-1_per_GPa": -0.8, "kinetic_energy_and_motion": "O 78%, Mo 15%; turns MoO₄ groups"}, {"frequency_cm-1": 148, "symmetry": "B1u", "allowed_in": "infrared", "gruneisen_parameter": -0.1, "slope_cm-1_per_GPa": -0.5, "kinetic_energy_and_motion": "O 87%; turns MoO₄ groups"}, {"frequency_cm-1": 150, "symmetry": "B3g", "allowed_in": "Raman", "gruneisen_parameter": 1.4, "slope_cm-1_per_GPa": 7.0, "kinetic_energy_and_motion": "O 76%, Mo 22%; turns MoO₄ groups"}, {"frequency_cm-1": 155, "symmetry": "B1u", "allowed_in": "infrared", "gruneisen_parameter": -1.9, "slope_cm-1_per_GPa": -9.8, "kinetic_energy_and_motion": "O 85%; turns MoO₄ groups"}, {"frequency_cm-1": 156, "symmetry": "B1g", "allowed_in": "Raman", "gruneisen_parameter": 0.4, "slope_cm-1_per_GPa": 1.9, "kinetic_energy_and_motion": "Mo 51%, O 48%; shifts MoO₄ groups"}, {"frequency_cm-1": 160, "symmetry": "Ag", "allowed_in": "Raman", "gruneisen_parameter": 0.8, "slope_cm-1_per_GPa": 4.0, "kinetic_energy_and_motion": "O 88%; turns MoO₄ groups"}, {"frequency_cm-1": 161, "symmetry": "B1u", "allowed_in": "infrared", "gruneisen_parameter": -1.0, "slope_cm-1_per_GPa": -5.2, "kinetic_energy_and_motion": "O 81%, Mo 15%; turns MoO₄ groups"}, {"frequency_cm-1": 161, "symmetry": "B3u", "allowed_in": "infrared", "gruneisen_parameter": -0.6, "slope_cm-1_per_GPa": -2.9, "kinetic_energy_and_motion": "O 95%; turns MoO₄ groups"}, {"frequency_cm-1": 169, "symmetry": "B3g", "allowed_in": "Raman", "gruneisen_parameter": null, "slope_cm-1_per_GPa": null, "kinetic_energy_and_motion": "O 76%, Mo 17%; turns MoO₄ groups"}, {"frequency_cm-1": 172, "symmetry": "B2u", "allowed_in": "infrared", "gruneisen_parameter": -0.04, "slope_cm-1_per_GPa": -0.2, "kinetic_energy_and_motion": "O 67%, Mo 31%"}, {"frequency_cm-1": 172, "symmetry": "Au", "allowed_in": "neither Raman nor infrared", "gruneisen_parameter": null, "slope_cm-1_per_GPa": null, "kinetic_energy_and_motion": "O 88%; turns MoO₄ groups"}, {"frequency_cm-1": 173, "symmetry": "B3u", "allowed_in": "infrared", "gruneisen_parameter": 0.83, "slope_cm-1_per_GPa": 4.7, "kinetic_energy_and_motion": "O 81%; turns MoO₄ groups"}, {"frequency_cm-1": 175, "symmetry": "B3u", "allowed_in": "infrared", "gruneisen_parameter": -0.37, "slope_cm-1_per_GPa": -2.2, "kinetic_energy_and_motion": "O 80%, Mo 17%; turns MoO₄ groups"}, {"frequency_cm-1": 187, "symmetry": "B2g", "allowed_in": "Raman", "gruneisen_parameter": -0.15, "slope_cm-1_per_GPa": -0.9, "kinetic_energy_and_motion": "Mo 49%, O 44%; shifts MoO₄ groups"}, {"frequency_cm-1": 191, "symmetry": "B2u", "allowed_in": "infrared", "gruneisen_parameter": -1.04, "slope_cm-1_per_GPa": -6.5, "kinetic_energy_and_motion": "O 80%, Mo 15%; turns MoO₄ groups"}, {"frequency_cm-1": 199, "symmetry": "B1g", "allowed_in": "Raman", "gruneisen_parameter": -0.75, "slope_cm-1_per_GPa": -4.9, "kinetic_energy_and_motion": "O 77%; turns MoO₄ groups"}, {"frequency_cm-1": 201, "symmetry": "Ag", "allowed_in": "Raman", "gruneisen_parameter": -0.44, "slope_cm-1_per_GPa": -2.9, "kinetic_energy_and_motion": "O 74%, Mo 20%; turns MoO₄ groups"}, {"frequency_cm-1": 205, "symmetry": "B1u", "allowed_in": "infrared", "gruneisen_parameter": 0.06, "slope_cm-1_per_GPa": 0.4, "kinetic_energy_and_motion": "O 70%, Sc 22%; turns MoO₄ groups"}, {"frequency_cm-1": 209, "symmetry": "B2g", "allowed_in": "Raman", "gruneisen_parameter": -0.05, "slope_cm-1_per_GPa": -0.4, "kinetic_energy_and_motion": "O 72%, Mo 24%; turns MoO₄ groups"}, {"frequency_cm-1": 209, "symmetry": "B3u", "allowed_in": "infrared", "gruneisen_parameter": 0.73, "slope_cm-1_per_GPa": 5.0, "kinetic_energy_and_motion": "O 70%, Mo 18%; turns MoO₄ groups"}, {"frequency_cm-1": 209, "symmetry": "B1g", "allowed_in": "Raman", "gruneisen_parameter": -0.02, "slope_cm-1_per_GPa": -0.1, "kinetic_energy_and_motion": "O 72%, Mo 26%"}, {"frequency_cm-1": 213, "symmetry": "B1u", "allowed_in": "infrared", "gruneisen_parameter": 0.41, "slope_cm-1_per_GPa": 2.9, "kinetic_energy_and_motion": "O 71%, Mo 23%; turns MoO₄ groups"}, {"frequency_cm-1": 216, "symmetry": "Au", "allowed_in": "neither Raman nor infrared", "gruneisen_parameter": 0.69, "slope_cm-1_per_GPa": 4.9, "kinetic_energy_and_motion": "O 65%, Mo 28%"}, {"frequency_cm-1": 218, "symmetry": "B3g", "allowed_in": "Raman", "gruneisen_parameter": -0.35, "slope_cm-1_per_GPa": -2.5, "kinetic_energy_and_motion": "O 66%, Mo 26%"}, {"frequency_cm-1": 220, "symmetry": "B2u", "allowed_in": "infrared", "gruneisen_parameter": 0.95, "slope_cm-1_per_GPa": 6.9, "kinetic_energy_and_motion": "O 64%, Mo 22%"}, {"frequency_cm-1": 240, "symmetry": "B2u", "allowed_in": "infrared", "gruneisen_parameter": 0.59, "slope_cm-1_per_GPa": 4.6, "kinetic_energy_and_motion": "Sc 56%, O 42%"}, {"frequency_cm-1": 243, "symmetry": "B1g", "allowed_in": "Raman", "gruneisen_parameter": 0.18, "slope_cm-1_per_GPa": 1.4, "kinetic_energy_and_motion": "Sc 65%, O 33%"}, {"frequency_cm-1": 245, "symmetry": "B2g", "allowed_in": "Raman", "gruneisen_parameter": 0.13, "slope_cm-1_per_GPa": 1.1, "kinetic_energy_and_motion": "Sc 53%, O 37%"}, {"frequency_cm-1": 247, "symmetry": "B3g", "allowed_in": "Raman", "gruneisen_parameter": 0.06, "slope_cm-1_per_GPa": 0.5, "kinetic_energy_and_motion": "Sc 56%, O 39%"}, {"frequency_cm-1": 248, "symmetry": "B1u", "allowed_in": "infrared", "gruneisen_parameter": 0.45, "slope_cm-1_per_GPa": 3.7, "kinetic_energy_and_motion": "Sc 57%, O 39%"}, {"frequency_cm-1": 248, "symmetry": "B3u", "allowed_in": "infrared", "gruneisen_parameter": 0.41, "slope_cm-1_per_GPa": 3.3, "kinetic_energy_and_motion": "Sc 56%, O 41%"}, {"frequency_cm-1": 257, "symmetry": "Ag", "allowed_in": "Raman", "gruneisen_parameter": 0.07, "slope_cm-1_per_GPa": 0.6, "kinetic_energy_and_motion": "Sc 48%, O 46%"}, {"frequency_cm-1": 258, "symmetry": "B2g", "allowed_in": "Raman", "gruneisen_parameter": 0.33, "slope_cm-1_per_GPa": 2.8, "kinetic_energy_and_motion": "O 55%, Sc 41%"}, {"frequency_cm-1": 258, "symmetry": "Au", "allowed_in": "neither Raman nor infrared", "gruneisen_parameter": 0.01, "slope_cm-1_per_GPa": 0.1, "kinetic_energy_and_motion": "O 55%, Sc 38%"}, {"frequency_cm-1": 262, "symmetry": "B2u", "allowed_in": "infrared", "gruneisen_parameter": -0.2, "slope_cm-1_per_GPa": -1.7, "kinetic_energy_and_motion": "O 62%, Sc 31%; bends MoO₄ groups"}, {"frequency_cm-1": 266, "symmetry": "B1g", "allowed_in": "Raman", "gruneisen_parameter": 0.17, "slope_cm-1_per_GPa": 1.5, "kinetic_energy_and_motion": "O 53%, Sc 41%"}, {"frequency_cm-1": 266, "symmetry": "B3g", "allowed_in": "Raman", "gruneisen_parameter": -0.24, "slope_cm-1_per_GPa": -2.1, "kinetic_energy_and_motion": "O 49%, Sc 47%"}, {"frequency_cm-1": 269, "symmetry": "Ag", "allowed_in": "Raman", "gruneisen_parameter": -0.3, "slope_cm-1_per_GPa": -2.7, "kinetic_energy_and_motion": "O 50%, Sc 41%"}, {"frequency_cm-1": 271, "symmetry": "B1u", "allowed_in": "infrared", "gruneisen_parameter": 0.32, "slope_cm-1_per_GPa": 2.9, "kinetic_energy_and_motion": "O 60%, Sc 33%; bends MoO₄ groups"}, {"frequency_cm-1": 273, "symmetry": "Au", "allowed_in": "neither Raman nor infrared", "gruneisen_parameter": 0.11, "slope_cm-1_per_GPa": 1.0, "kinetic_energy_and_motion": "Sc 52%, O 41%"}, {"frequency_cm-1": 273, "symmetry": "B3u", "allowed_in": "infrared", "gruneisen_parameter": -0.31, "slope_cm-1_per_GPa": -2.8, "kinetic_energy_and_motion": "O 57%, Sc 36%"}, {"frequency_cm-1": 275, "symmetry": "Au", "allowed_in": "neither Raman nor infrared", "gruneisen_parameter": 0.34, "slope_cm-1_per_GPa": 3.1, "kinetic_energy_and_motion": "O 64%, Sc 28%; bends MoO₄ groups"}, {"frequency_cm-1": 278, "symmetry": "B3u", "allowed_in": "infrared", "gruneisen_parameter": 0.4, "slope_cm-1_per_GPa": 3.7, "kinetic_energy_and_motion": "Sc 67%, O 25%; stretches Sc–O"}, {"frequency_cm-1": 279, "symmetry": "B1u", "allowed_in": "infrared", "gruneisen_parameter": -0.24, "slope_cm-1_per_GPa": -2.2, "kinetic_energy_and_motion": "O 56%, Sc 35%"}, {"frequency_cm-1": 280, "symmetry": "B2u", "allowed_in": "infrared", "gruneisen_parameter": 0.18, "slope_cm-1_per_GPa": 1.6, "kinetic_energy_and_motion": "O 84%; bends MoO₄ groups"}, {"frequency_cm-1": 280, "symmetry": "Ag", "allowed_in": "Raman", "gruneisen_parameter": 0.21, "slope_cm-1_per_GPa": 1.9, "kinetic_energy_and_motion": "O 61%, Sc 35%"}, {"frequency_cm-1": 282, "symmetry": "Au", "allowed_in": "neither Raman nor infrared", "gruneisen_parameter": -0.25, "slope_cm-1_per_GPa": -2.3, "kinetic_energy_and_motion": "O 78%, Sc 17%; bends MoO₄ groups"}, {"frequency_cm-1": 284, "symmetry": "B3g", "allowed_in": "Raman", "gruneisen_parameter": -0.02, "slope_cm-1_per_GPa": -0.2, "kinetic_energy_and_motion": "Sc 47%, O 40%"}, {"frequency_cm-1": 285, "symmetry": "B1g", "allowed_in": "Raman", "gruneisen_parameter": 0.09, "slope_cm-1_per_GPa": 0.8, "kinetic_energy_and_motion": "O 55%, Sc 36%"}, {"frequency_cm-1": 287, "symmetry": "B2g", "allowed_in": "Raman", "gruneisen_parameter": 0.12, "slope_cm-1_per_GPa": 1.1, "kinetic_energy_and_motion": "O 60%, Sc 31%; bends MoO₄ groups"}, {"frequency_cm-1": 289, "symmetry": "B3u", "allowed_in": "infrared", "gruneisen_parameter": -0.13, "slope_cm-1_per_GPa": -1.2, "kinetic_energy_and_motion": "O 78%, Mo 20%; bends MoO₄ groups"}, {"frequency_cm-1": 293, "symmetry": "B1u", "allowed_in": "infrared", "gruneisen_parameter": -0.05, "slope_cm-1_per_GPa": -0.5, "kinetic_energy_and_motion": "O 85%; bends MoO₄ groups"}, {"frequency_cm-1": 293, "symmetry": "B2u", "allowed_in": "infrared", "gruneisen_parameter": 0.55, "slope_cm-1_per_GPa": 5.3, "kinetic_energy_and_motion": "O 65%, Sc 33%; bends MoO₄ groups"}, {"frequency_cm-1": 299, "symmetry": "Ag", "allowed_in": "Raman", "gruneisen_parameter": -0.03, "slope_cm-1_per_GPa": -0.3, "kinetic_energy_and_motion": "O 75%, Mo 17%; bends MoO₄ groups"}, {"frequency_cm-1": 300, "symmetry": "B1u", "allowed_in": "infrared", "gruneisen_parameter": null, "slope_cm-1_per_GPa": null, "kinetic_energy_and_motion": "O 72%, Mo 27%; bends MoO₄ groups"}, {"frequency_cm-1": 301, "symmetry": "B2u", "allowed_in": "infrared", "gruneisen_parameter": -0.3, "slope_cm-1_per_GPa": -3.0, "kinetic_energy_and_motion": "O 72%, Mo 25%; bends MoO₄ groups"}, {"frequency_cm-1": 302, "symmetry": "B3u", "allowed_in": "infrared", "gruneisen_parameter": -0.08, "slope_cm-1_per_GPa": -0.8, "kinetic_energy_and_motion": "O 76%, Mo 19%; bends MoO₄ groups"}, {"frequency_cm-1": 303, "symmetry": "B1g", "allowed_in": "Raman", "gruneisen_parameter": -0.2, "slope_cm-1_per_GPa": -2.0, "kinetic_energy_and_motion": "O 68%, Mo 16%, Sc 16%; bends MoO₄ groups"}, {"frequency_cm-1": 303, "symmetry": "B3g", "allowed_in": "Raman", "gruneisen_parameter": -0.09, "slope_cm-1_per_GPa": -0.9, "kinetic_energy_and_motion": "O 75%, Mo 16%; bends MoO₄ groups"}, {"frequency_cm-1": 311, "symmetry": "Ag", "allowed_in": "Raman", "gruneisen_parameter": 0.37, "slope_cm-1_per_GPa": 3.7, "kinetic_energy_and_motion": "O 67%, Sc 21%; bends MoO₄ groups"}, {"frequency_cm-1": 311, "symmetry": "Au", "allowed_in": "neither Raman nor infrared", "gruneisen_parameter": -0.13, "slope_cm-1_per_GPa": -1.3, "kinetic_energy_and_motion": "O 84%; bends MoO₄ groups"}, {"frequency_cm-1": 314, "symmetry": "B2g", "allowed_in": "Raman", "gruneisen_parameter": -0.02, "slope_cm-1_per_GPa": -0.2, "kinetic_energy_and_motion": "O 66%, Mo 19%, Sc 15%; bends MoO₄ groups"}, {"frequency_cm-1": 315, "symmetry": "B3u", "allowed_in": "infrared", "gruneisen_parameter": -0.05, "slope_cm-1_per_GPa": -0.6, "kinetic_energy_and_motion": "O 84%; bends MoO₄ groups"}, {"frequency_cm-1": 316, "symmetry": "B1u", "allowed_in": "infrared", "gruneisen_parameter": -0.11, "slope_cm-1_per_GPa": -1.2, "kinetic_energy_and_motion": "O 79%, Mo 18%; bends MoO₄ groups"}, {"frequency_cm-1": 316, "symmetry": "B3g", "allowed_in": "Raman", "gruneisen_parameter": 0.2, "slope_cm-1_per_GPa": 2.1, "kinetic_energy_and_motion": "O 70%, Mo 21%; bends MoO₄ groups"}, {"frequency_cm-1": 320, "symmetry": "B2g", "allowed_in": "Raman", "gruneisen_parameter": 0.15, "slope_cm-1_per_GPa": 1.6, "kinetic_energy_and_motion": "O 85%; bends MoO₄ groups"}, {"frequency_cm-1": 323, "symmetry": "Au", "allowed_in": "neither Raman nor infrared", "gruneisen_parameter": -0.01, "slope_cm-1_per_GPa": -0.2, "kinetic_energy_and_motion": "O 62%, Sc 22%, Mo 17%; bends MoO₄ groups"}, {"frequency_cm-1": 323, "symmetry": "B1u", "allowed_in": "infrared", "gruneisen_parameter": 1.32, "slope_cm-1_per_GPa": 14.1, "kinetic_energy_and_motion": "O 69%, Sc 25%"}, {"frequency_cm-1": 324, "symmetry": "B1g", "allowed_in": "Raman", "gruneisen_parameter": 0.33, "slope_cm-1_per_GPa": 3.5, "kinetic_energy_and_motion": "O 73%, Mo 24%; bends MoO₄ groups"}, {"frequency_cm-1": 324, "symmetry": "B3g", "allowed_in": "Raman", "gruneisen_parameter": 0.2, "slope_cm-1_per_GPa": 2.2, "kinetic_energy_and_motion": "O 74%, Mo 17%; bends MoO₄ groups"}, {"frequency_cm-1": 326, "symmetry": "Ag", "allowed_in": "Raman", "gruneisen_parameter": 0.74, "slope_cm-1_per_GPa": 7.9, "kinetic_energy_and_motion": "O 77%, Sc 16%; bends MoO₄ groups"}, {"frequency_cm-1": 326, "symmetry": "B2g", "allowed_in": "Raman", "gruneisen_parameter": 0.21, "slope_cm-1_per_GPa": 2.3, "kinetic_energy_and_motion": "O 89%; bends MoO₄ groups"}, {"frequency_cm-1": 327, "symmetry": "B1g", "allowed_in": "Raman", "gruneisen_parameter": -0.05, "slope_cm-1_per_GPa": -0.5, "kinetic_energy_and_motion": "O 81%, Mo 15%; bends MoO₄ groups"}, {"frequency_cm-1": 330, "symmetry": "B2u", "allowed_in": "infrared", "gruneisen_parameter": -0.14, "slope_cm-1_per_GPa": -1.5, "kinetic_energy_and_motion": "O 72%, Mo 21%; bends MoO₄ groups"}, {"frequency_cm-1": 331, "symmetry": "Au", "allowed_in": "neither Raman nor infrared", "gruneisen_parameter": 0.78, "slope_cm-1_per_GPa": 8.4, "kinetic_energy_and_motion": "O 86%; bends MoO₄ groups"}, {"frequency_cm-1": 332, "symmetry": "Ag", "allowed_in": "Raman", "gruneisen_parameter": 0.06, "slope_cm-1_per_GPa": 0.7, "kinetic_energy_and_motion": "O 92%; bends MoO₄ groups"}, {"frequency_cm-1": 334, "symmetry": "B2g", "allowed_in": "Raman", "gruneisen_parameter": 0.33, "slope_cm-1_per_GPa": 3.6, "kinetic_energy_and_motion": "O 95%; bends MoO₄ groups"}, {"frequency_cm-1": 335, "symmetry": "B3u", "allowed_in": "infrared", "gruneisen_parameter": 1.11, "slope_cm-1_per_GPa": 12.2, "kinetic_energy_and_motion": "O 68%, Sc 23%; bends MoO₄ groups"}, {"frequency_cm-1": 336, "symmetry": "B2u", "allowed_in": "infrared", "gruneisen_parameter": 0.51, "slope_cm-1_per_GPa": 5.7, "kinetic_energy_and_motion": "O 81%; bends MoO₄ groups"}, {"frequency_cm-1": 336, "symmetry": "Au", "allowed_in": "neither Raman nor infrared", "gruneisen_parameter": 0.28, "slope_cm-1_per_GPa": 3.1, "kinetic_energy_and_motion": "O 74%; bends MoO₄ groups"}, {"frequency_cm-1": 338, "symmetry": "B3g", "allowed_in": "Raman", "gruneisen_parameter": 1.03, "slope_cm-1_per_GPa": 11.5, "kinetic_energy_and_motion": "O 66%, Sc 21%; bends MoO₄ groups"}, {"frequency_cm-1": 340, "symmetry": "Ag", "allowed_in": "Raman", "gruneisen_parameter": 0.09, "slope_cm-1_per_GPa": 1.0, "kinetic_energy_and_motion": "O 80%; bends MoO₄ groups"}, {"frequency_cm-1": 343, "symmetry": "B1g", "allowed_in": "Raman", "gruneisen_parameter": 0.98, "slope_cm-1_per_GPa": 11.0, "kinetic_energy_and_motion": "O 83%; bends MoO₄ groups"}, {"frequency_cm-1": 346, "symmetry": "B2g", "allowed_in": "Raman", "gruneisen_parameter": 0.26, "slope_cm-1_per_GPa": 3.0, "kinetic_energy_and_motion": "O 85%; bends MoO₄ groups"}, {"frequency_cm-1": 346, "symmetry": "B3g", "allowed_in": "Raman", "gruneisen_parameter": 0.68, "slope_cm-1_per_GPa": 7.7, "kinetic_energy_and_motion": "O 90%; bends MoO₄ groups"}, {"frequency_cm-1": 348, "symmetry": "B2u", "allowed_in": "infrared", "gruneisen_parameter": 0.87, "slope_cm-1_per_GPa": 10.0, "kinetic_energy_and_motion": "O 84%; bends MoO₄ groups"}, {"frequency_cm-1": 354, "symmetry": "B3u", "allowed_in": "infrared", "gruneisen_parameter": 0.63, "slope_cm-1_per_GPa": 7.4, "kinetic_energy_and_motion": "O 77%; bends MoO₄ groups"}, {"frequency_cm-1": 356, "symmetry": "B2u", "allowed_in": "infrared", "gruneisen_parameter": 0.61, "slope_cm-1_per_GPa": 7.1, "kinetic_energy_and_motion": "O 88%; bends MoO₄ groups"}, {"frequency_cm-1": 358, "symmetry": "B2g", "allowed_in": "Raman", "gruneisen_parameter": 0.79, "slope_cm-1_per_GPa": 9.3, "kinetic_energy_and_motion": "O 84%; bends MoO₄ groups"}, {"frequency_cm-1": 359, "symmetry": "Ag", "allowed_in": "Raman", "gruneisen_parameter": 0.55, "slope_cm-1_per_GPa": 6.5, "kinetic_energy_and_motion": "O 78%; bends MoO₄ groups"}, {"frequency_cm-1": 361, "symmetry": "Ag", "allowed_in": "Raman", "gruneisen_parameter": 0.81, "slope_cm-1_per_GPa": 9.7, "kinetic_energy_and_motion": "O 85%; bends MoO₄ groups"}, {"frequency_cm-1": 362, "symmetry": "Au", "allowed_in": "neither Raman nor infrared", "gruneisen_parameter": 1.1, "slope_cm-1_per_GPa": 13.2, "kinetic_energy_and_motion": "O 77%, Sc 20%; bends MoO₄ groups"}, {"frequency_cm-1": 362, "symmetry": "B1g", "allowed_in": "Raman", "gruneisen_parameter": 0.66, "slope_cm-1_per_GPa": 7.8, "kinetic_energy_and_motion": "O 67%, Sc 24%; bends MoO₄ groups"}, {"frequency_cm-1": 364, "symmetry": "B2u", "allowed_in": "infrared", "gruneisen_parameter": 0.54, "slope_cm-1_per_GPa": 6.5, "kinetic_energy_and_motion": "O 56%, Sc 36%; bends MoO₄ groups"}, {"frequency_cm-1": 365, "symmetry": "Au", "allowed_in": "neither Raman nor infrared", "gruneisen_parameter": 0.79, "slope_cm-1_per_GPa": 9.5, "kinetic_energy_and_motion": "O 87%; bends MoO₄ groups"}, {"frequency_cm-1": 367, "symmetry": "B3g", "allowed_in": "Raman", "gruneisen_parameter": 0.62, "slope_cm-1_per_GPa": 7.5, "kinetic_energy_and_motion": "O 83%; bends MoO₄ groups"}, {"frequency_cm-1": 372, "symmetry": "B1g", "allowed_in": "Raman", "gruneisen_parameter": 0.82, "slope_cm-1_per_GPa": 10.0, "kinetic_energy_and_motion": "O 64%, Sc 25%; bends MoO₄ groups"}, {"frequency_cm-1": 375, "symmetry": "B1u", "allowed_in": "infrared", "gruneisen_parameter": 0.63, "slope_cm-1_per_GPa": 7.8, "kinetic_energy_and_motion": "O 65%, Sc 20%; bends MoO₄ groups"}, {"frequency_cm-1": 379, "symmetry": "B3u", "allowed_in": "infrared", "gruneisen_parameter": 0.4, "slope_cm-1_per_GPa": 5.0, "kinetic_energy_and_motion": "O 72%, Mo 20%; bends MoO₄ groups"}, {"frequency_cm-1": 381, "symmetry": "B1u", "allowed_in": "infrared", "gruneisen_parameter": 0.41, "slope_cm-1_per_GPa": 5.2, "kinetic_energy_and_motion": "O 54%, Sc 31%, Mo 15%; bends MoO₄ groups"}, {"frequency_cm-1": 385, "symmetry": "B1g", "allowed_in": "Raman", "gruneisen_parameter": 1.16, "slope_cm-1_per_GPa": 14.7, "kinetic_energy_and_motion": "O 78%; bends MoO₄ groups"}, {"frequency_cm-1": 386, "symmetry": "Ag", "allowed_in": "Raman", "gruneisen_parameter": 1.29, "slope_cm-1_per_GPa": 16.4, "kinetic_energy_and_motion": "O 66%, Sc 27%; bends MoO₄ groups"}, {"frequency_cm-1": 387, "symmetry": "B2g", "allowed_in": "Raman", "gruneisen_parameter": 0.9, "slope_cm-1_per_GPa": 11.5, "kinetic_energy_and_motion": "O 51%, Sc 41%"}, {"frequency_cm-1": 396, "symmetry": "Au", "allowed_in": "neither Raman nor infrared", "gruneisen_parameter": 0.93, "slope_cm-1_per_GPa": 12.2, "kinetic_energy_and_motion": "O 66%, Sc 20%; bends MoO₄ groups"}, {"frequency_cm-1": 398, "symmetry": "B3u", "allowed_in": "infrared", "gruneisen_parameter": 1.31, "slope_cm-1_per_GPa": 17.2, "kinetic_energy_and_motion": "O 73%, Mo 16%; bends MoO₄ groups"}, {"frequency_cm-1": 399, "symmetry": "B1u", "allowed_in": "infrared", "gruneisen_parameter": 1.06, "slope_cm-1_per_GPa": 13.9, "kinetic_energy_and_motion": "O 75%, Sc 16%; bends MoO₄ groups"}, {"frequency_cm-1": 405, "symmetry": "B3g", "allowed_in": "Raman", "gruneisen_parameter": 1.25, "slope_cm-1_per_GPa": 16.6, "kinetic_energy_and_motion": "O 71%, Sc 18%; bends MoO₄ groups"}, {"frequency_cm-1": 411, "symmetry": "B2u", "allowed_in": "infrared", "gruneisen_parameter": 1.1, "slope_cm-1_per_GPa": 14.9, "kinetic_energy_and_motion": "O 58%, Sc 38%; bends MoO₄ groups"}, {"frequency_cm-1": 418, "symmetry": "B2g", "allowed_in": "Raman", "gruneisen_parameter": 1.07, "slope_cm-1_per_GPa": 14.8, "kinetic_energy_and_motion": "O 56%, Sc 36%; bends MoO₄ groups"}, {"frequency_cm-1": 814, "symmetry": "B1u", "allowed_in": "infrared", "gruneisen_parameter": 0.32, "slope_cm-1_per_GPa": 8.5, "kinetic_energy_and_motion": "O 79%, Mo 21%; stretches Mo–O antisymmetrically"}, {"frequency_cm-1": 815, "symmetry": "Ag", "allowed_in": "Raman", "gruneisen_parameter": 0.28, "slope_cm-1_per_GPa": 7.6, "kinetic_energy_and_motion": "O 79%, Mo 21%; stretches Mo–O antisymmetrically"}, {"frequency_cm-1": 816, "symmetry": "Ag", "allowed_in": "Raman", "gruneisen_parameter": 0.3, "slope_cm-1_per_GPa": 8.0, "kinetic_energy_and_motion": "O 80%, Mo 20%; stretches Mo–O antisymmetrically"}, {"frequency_cm-1": 817, "symmetry": "B1u", "allowed_in": "infrared", "gruneisen_parameter": 0.31, "slope_cm-1_per_GPa": 8.4, "kinetic_energy_and_motion": "O 80%, Mo 20%; stretches Mo–O antisymmetrically"}, {"frequency_cm-1": 817, "symmetry": "B3g", "allowed_in": "Raman", "gruneisen_parameter": 0.33, "slope_cm-1_per_GPa": 8.9, "kinetic_energy_and_motion": "O 80%, Mo 20%; stretches Mo–O antisymmetrically"}, {"frequency_cm-1": 818, "symmetry": "B1g", "allowed_in": "Raman", "gruneisen_parameter": 0.34, "slope_cm-1_per_GPa": 9.2, "kinetic_energy_and_motion": "O 79%, Mo 20%; stretches Mo–O antisymmetrically"}, {"frequency_cm-1": 819, "symmetry": "B2g", "allowed_in": "Raman", "gruneisen_parameter": 0.32, "slope_cm-1_per_GPa": 8.6, "kinetic_energy_and_motion": "O 80%, Mo 20%; stretches Mo–O antisymmetrically"}, {"frequency_cm-1": 820, "symmetry": "B3u", "allowed_in": "infrared", "gruneisen_parameter": 0.3, "slope_cm-1_per_GPa": 8.2, "kinetic_energy_and_motion": "O 80%, Mo 20%; stretches Mo–O antisymmetrically"}, {"frequency_cm-1": 821, "symmetry": "B2u", "allowed_in": "infrared", "gruneisen_parameter": 0.33, "slope_cm-1_per_GPa": 9.0, "kinetic_energy_and_motion": "O 80%, Mo 20%; stretches Mo–O antisymmetrically"}, {"frequency_cm-1": 823, "symmetry": "Au", "allowed_in": "neither Raman nor infrared", "gruneisen_parameter": 0.27, "slope_cm-1_per_GPa": 7.4, "kinetic_energy_and_motion": "O 79%, Mo 21%; stretches Mo–O antisymmetrically"}, {"frequency_cm-1": 823, "symmetry": "B1g", "allowed_in": "Raman", "gruneisen_parameter": 0.26, "slope_cm-1_per_GPa": 7.2, "kinetic_energy_and_motion": "O 79%, Mo 20%; stretches Mo–O antisymmetrically"}, {"frequency_cm-1": 824, "symmetry": "B3g", "allowed_in": "Raman", "gruneisen_parameter": 0.24, "slope_cm-1_per_GPa": 6.6, "kinetic_energy_and_motion": "O 79%, Mo 21%; stretches Mo–O antisymmetrically"}, {"frequency_cm-1": 825, "symmetry": "B3u", "allowed_in": "infrared", "gruneisen_parameter": 0.23, "slope_cm-1_per_GPa": 6.1, "kinetic_energy_and_motion": "O 79%, Mo 21%; stretches Mo–O antisymmetrically"}, {"frequency_cm-1": 826, "symmetry": "B2u", "allowed_in": "infrared", "gruneisen_parameter": 0.25, "slope_cm-1_per_GPa": 6.7, "kinetic_energy_and_motion": "O 80%, Mo 20%; stretches Mo–O antisymmetrically"}, {"frequency_cm-1": 828, "symmetry": "B1u", "allowed_in": "infrared", "gruneisen_parameter": 0.22, "slope_cm-1_per_GPa": 6.1, "kinetic_energy_and_motion": "O 80%, Mo 20%; stretches Mo–O antisymmetrically"}, {"frequency_cm-1": 828, "symmetry": "Au", "allowed_in": "neither Raman nor infrared", "gruneisen_parameter": 0.21, "slope_cm-1_per_GPa": 5.8, "kinetic_energy_and_motion": "O 78%, Mo 21%; stretches Mo–O antisymmetrically"}, {"frequency_cm-1": 830, "symmetry": "B3u", "allowed_in": "infrared", "gruneisen_parameter": 0.29, "slope_cm-1_per_GPa": 7.9, "kinetic_energy_and_motion": "O 80%, Mo 20%; stretches Mo–O antisymmetrically"}, {"frequency_cm-1": 830, "symmetry": "B1u", "allowed_in": "infrared", "gruneisen_parameter": 0.25, "slope_cm-1_per_GPa": 6.7, "kinetic_energy_and_motion": "O 79%, Mo 21%; stretches Mo–O antisymmetrically"}, {"frequency_cm-1": 830, "symmetry": "Ag", "allowed_in": "Raman", "gruneisen_parameter": 0.29, "slope_cm-1_per_GPa": 8.0, "kinetic_energy_and_motion": "O 79%, Mo 21%; stretches Mo–O antisymmetrically"}, {"frequency_cm-1": 831, "symmetry": "B3g", "allowed_in": "Raman", "gruneisen_parameter": 0.2, "slope_cm-1_per_GPa": 5.4, "kinetic_energy_and_motion": "O 79%, Mo 20%; stretches Mo–O antisymmetrically"}, {"frequency_cm-1": 831, "symmetry": "B1g", "allowed_in": "Raman", "gruneisen_parameter": 0.31, "slope_cm-1_per_GPa": 8.4, "kinetic_energy_and_motion": "O 79%, Mo 21%; stretches Mo–O antisymmetrically"}, {"frequency_cm-1": 831, "symmetry": "B2g", "allowed_in": "Raman", "gruneisen_parameter": 0.23, "slope_cm-1_per_GPa": 6.4, "kinetic_energy_and_motion": "O 79%, Mo 20%; stretches Mo–O antisymmetrically"}, {"frequency_cm-1": 835, "symmetry": "B2g", "allowed_in": "Raman", "gruneisen_parameter": 0.28, "slope_cm-1_per_GPa": 7.7, "kinetic_energy_and_motion": "O 79%, Mo 21%; stretches Mo–O antisymmetrically"}, {"frequency_cm-1": 835, "symmetry": "Au", "allowed_in": "neither Raman nor infrared", "gruneisen_parameter": 0.26, "slope_cm-1_per_GPa": 7.1, "kinetic_energy_and_motion": "O 79%, Mo 20%; stretches Mo–O antisymmetrically"}, {"frequency_cm-1": 836, "symmetry": "B1g", "allowed_in": "Raman", "gruneisen_parameter": 0.25, "slope_cm-1_per_GPa": 6.8, "kinetic_energy_and_motion": "O 79%, Mo 21%; stretches Mo–O antisymmetrically"}, {"frequency_cm-1": 836, "symmetry": "B2u", "allowed_in": "infrared", "gruneisen_parameter": 0.26, "slope_cm-1_per_GPa": 7.2, "kinetic_energy_and_motion": "O 78%, Mo 21%; stretches Mo–O antisymmetrically"}, {"frequency_cm-1": 837, "symmetry": "B3u", "allowed_in": "infrared", "gruneisen_parameter": 0.2, "slope_cm-1_per_GPa": 5.5, "kinetic_energy_and_motion": "O 78%, Mo 21%; stretches Mo–O antisymmetrically"}, {"frequency_cm-1": 837, "symmetry": "B3g", "allowed_in": "Raman", "gruneisen_parameter": 0.34, "slope_cm-1_per_GPa": 9.5, "kinetic_energy_and_motion": "O 79%, Mo 21%; stretches Mo–O antisymmetrically"}, {"frequency_cm-1": 841, "symmetry": "Ag", "allowed_in": "Raman", "gruneisen_parameter": 0.28, "slope_cm-1_per_GPa": 7.8, "kinetic_energy_and_motion": "O 79%, Mo 21%; stretches Mo–O antisymmetrically"}, {"frequency_cm-1": 958, "symmetry": "B2g", "allowed_in": "Raman", "gruneisen_parameter": 0.21, "slope_cm-1_per_GPa": 6.5, "kinetic_energy_and_motion": "O 86%; stretches Mo–O antisymmetrically"}, {"frequency_cm-1": 965, "symmetry": "B3g", "allowed_in": "Raman", "gruneisen_parameter": 0.06, "slope_cm-1_per_GPa": 1.9, "kinetic_energy_and_motion": "O 93%; stretches Mo–O"}, {"frequency_cm-1": 971, "symmetry": "Au", "allowed_in": "neither Raman nor infrared", "gruneisen_parameter": 0.13, "slope_cm-1_per_GPa": 4.1, "kinetic_energy_and_motion": "O 95%; stretches Mo–O"}, {"frequency_cm-1": 973, "symmetry": "B3u", "allowed_in": "infrared", "gruneisen_parameter": 0.08, "slope_cm-1_per_GPa": 2.6, "kinetic_energy_and_motion": "O 95%; stretches Mo–O"}, {"frequency_cm-1": 976, "symmetry": "B1g", "allowed_in": "Raman", "gruneisen_parameter": 0.17, "slope_cm-1_per_GPa": 5.6, "kinetic_energy_and_motion": "O 98%; stretches Mo–O symmetrically"}, {"frequency_cm-1": 977, "symmetry": "B2u", "allowed_in": "infrared", "gruneisen_parameter": 0.16, "slope_cm-1_per_GPa": 5.1, "kinetic_energy_and_motion": "O 99%; stretches Mo–O symmetrically"}, {"frequency_cm-1": 981, "symmetry": "Ag", "allowed_in": "Raman", "gruneisen_parameter": 0.16, "slope_cm-1_per_GPa": 5.0, "kinetic_energy_and_motion": "O 99%; stretches Mo–O symmetrically"}, {"frequency_cm-1": 981, "symmetry": "Au", "allowed_in": "neither Raman nor infrared", "gruneisen_parameter": 0.16, "slope_cm-1_per_GPa": 5.3, "kinetic_energy_and_motion": "O 99%; stretches Mo–O symmetrically"}, {"frequency_cm-1": 981, "symmetry": "B2u", "allowed_in": "infrared", "gruneisen_parameter": 0.11, "slope_cm-1_per_GPa": 3.4, "kinetic_energy_and_motion": "O 97%; stretches Mo–O symmetrically"}, {"frequency_cm-1": 982, "symmetry": "B1u", "allowed_in": "infrared", "gruneisen_parameter": 0.16, "slope_cm-1_per_GPa": 5.2, "kinetic_energy_and_motion": "O 99%; stretches Mo–O symmetrically"}, {"frequency_cm-1": 983, "symmetry": "B2g", "allowed_in": "Raman", "gruneisen_parameter": 0.18, "slope_cm-1_per_GPa": 6.0, "kinetic_energy_and_motion": "O 98%; stretches Mo–O symmetrically"}, {"frequency_cm-1": 990, "symmetry": "B3u", "allowed_in": "infrared", "gruneisen_parameter": 0.21, "slope_cm-1_per_GPa": 6.8, "kinetic_energy_and_motion": "O 90%; stretches Mo–O"}, {"frequency_cm-1": 998, "symmetry": "B2g", "allowed_in": "Raman", "gruneisen_parameter": 0.12, "slope_cm-1_per_GPa": 4.0, "kinetic_energy_and_motion": "O 97%; stretches Mo–O"}, {"frequency_cm-1": 998, "symmetry": "Ag", "allowed_in": "Raman", "gruneisen_parameter": 0.14, "slope_cm-1_per_GPa": 4.8, "kinetic_energy_and_motion": "O 100%; stretches Mo–O symmetrically"}, {"frequency_cm-1": 1000, "symmetry": "B1g", "allowed_in": "Raman", "gruneisen_parameter": 0.12, "slope_cm-1_per_GPa": 3.9, "kinetic_energy_and_motion": "O 86%; stretches Mo–O antisymmetrically"}, {"frequency_cm-1": 1004, "symmetry": "Au", "allowed_in": "neither Raman nor infrared", "gruneisen_parameter": 0.19, "slope_cm-1_per_GPa": 6.3, "kinetic_energy_and_motion": "O 89%; stretches Mo–O"}, {"frequency_cm-1": 1004, "symmetry": "B3g", "allowed_in": "Raman", "gruneisen_parameter": 0.21, "slope_cm-1_per_GPa": 6.8, "kinetic_energy_and_motion": "O 91%; stretches Mo–O"}, {"frequency_cm-1": 1007, "symmetry": "B2u", "allowed_in": "infrared", "gruneisen_parameter": 0.21, "slope_cm-1_per_GPa": 6.8, "kinetic_energy_and_motion": "O 87%; stretches Mo–O antisymmetrically"}, {"frequency_cm-1": 1007, "symmetry": "B1u", "allowed_in": "infrared", "gruneisen_parameter": 0.15, "slope_cm-1_per_GPa": 4.9, "kinetic_energy_and_motion": "O 85%; stretches Mo–O antisymmetrically"}], "bulk_modulus_GPa": 30, "percent_change_of_axes_for_1_percent_of_volume": {"a": 0.6, "b": 0.17, "c": 0.23}}, "ground_state": {"method": "r²SCAN", "program": "dft", "energy_above_hull_meV_per_atom": 0, "magnetic_order": "none"}, "notes_on_the_results": {"notes": ["The lines at 27, 42, 49, 56, 62, 66, 71, 71, 81, 84, 88, 94, 94, 98, 102, 105, 118, 124, 136, 136, 138, 169, 172 and 300 cm⁻¹ move too unevenly on the two sides to have a single slope. Squeezing and stretching give Grüneisen parameters of −5.85 and −25.99 at 27 cm⁻¹; 0.62 and −5.40 at 42 cm⁻¹; 3.73 and −7.13 at 49 cm⁻¹; 2.37 and −2.83 at 56 cm⁻¹; 1.36 and −2.26 at 62 cm⁻¹; 4.91 and −1.33 at 66 cm⁻¹; 5.88 and −3.34 at 71 cm⁻¹; 0.65 and −2.41 at 71 cm⁻¹; 4.41 and −1.42 at 81 cm⁻¹; 0.19 and −1.91 at 84 cm⁻¹; 3.72 and 0.56 at 88 cm⁻¹; 1.65 and −0.07 at 94 cm⁻¹; 2.73 and 0.37 at 94 cm⁻¹; 3.46 and 0.37 at 98 cm⁻¹; 3.54 and 1.22 at 102 cm⁻¹; 1.35 and −0.27 at 105 cm⁻¹; 1.12 and −0.23 at 118 cm⁻¹; 2.59 and 1.09 at 124 cm⁻¹; −0.33 and −2.26 at 136 cm⁻¹; 1.04 and −0.19 at 136 cm⁻¹; 1.21 and −0.36 at 138 cm⁻¹; 1.08 and 0.00 at 169 cm⁻¹; 0.24 and −1.37 at 172 cm⁻¹; 0.50 and −0.01 at 300 cm⁻¹. Any other figure for such a line is the mean of the two sides', and counts as no value.", "In its harmonic spectrum, by frozen waves, a mode at Γ or on the zone's boundary is too soft, beside the calculation's noise, to be sure of its frequency or that it's real."]}, "run_times": {"this_property": ["r²SCAN relaxation in a fixed cell, 6 runs (68 atoms, 36 k-points): from 59 s (2 steps) to 3.5 min (6 steps) on 16 vCPUs, summing to 13 min.", "r²SCAN DFPT Γ-point phonons with their ground state, 3 runs (68 atoms, 8 k-points): 4.1 to 5.3 min each on 16 vCPUs (AMD EPYC), summing to 15 min.", "Together these used 7.3 vCPU-hours."]}}